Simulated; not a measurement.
{"property": "core-level binding energies and their shifts (XPS)", "surface": "bare InP(110)", "species": "What this step leaves on the surface.", "step": "Dissociative adsorption, on bare InP(110): MoO₂Cl₂ dissociates at its bond to Cl", "equation": "MoO₂Cl₂ → MoO₂Cl* + Cl*", "notation": "A star marks what is bound to the surface.", "molecules": ["MoO₂Cl₂, dichlorodioxomolybdenum"], "structure_from": "r²SCAN+rVV10 in our DFT code relaxed it, after a search with a learned potential. In that functional the step's energy is -2.01 eV, where a negative one is downhill. That doesn't show that the step occurs, and the product may have lower forms.", "series": ["Core levels after a step on several surfaces: MoO₂Cl₂ dissociates at its bond to Cl, changing the surface"], "slab": "The slab was cut from the bulk crystal, with 5 atomic layers and a bare, relaxed back. The lowest 2 are held. Here its cell has 30 In, 30 P, Mo, 2 O and 2 Cl in all, on 1.47 nm², which makes 0.68 of the added species per nm².", "definition": "A binding energy is the energy that takes one electron out of that atom's core shell, with the other electrons relaxed and the nuclei held, as in the main line of an X-ray photoelectron spectrum (XPS). It counts from the clean face's vacuum level, with the substrate's own lines held where they are on the clean face, as spectra are aligned in practice. A measured spectrum counts from the sample's Fermi level, and so lies several eV lower, so it's the distances between the lines here, the substrate's included, that compare with one. A shift is this line less the other, so that a positive one is a higher binding energy. Its initial-state part is the change in the depth of the shell's Kohn–Sham level without a hole, and its final-state part is the rest, which is negative where the hole is better screened. Satellites, multiplets and vibrations are left out.", "method": "Plane-wave PAW DFT in VASP 6.6.1, in r²SCAN, HSE06 and PBEsol, all on that one structure, with a cutoff of 450 eV, real-space projectors, Gaussian smearing of 0.05 eV, a shifted 2×2 mesh, and the Coulomb kernel cut off across the vacuum. The PAW files are In_d, P_GW, Mo_sv, O and Cl_GW. Each energy is the difference of two self-consistent total energies, with and without the hole (ΔSCF). The hole is spherical and has no spin, and the rest of the core is frozen. The runs have no spin. The electron leaves the slab. Our own classical correction turns the thin slab, with a hole in every cell, into a thick solid with one hole. It treats the hole as a charge in a layered dielectric (after Komsa and Pasquarello, Phys. Rev. Lett. 110, 095505, 2013), whose permittivity is the slab's own answer to a field in r²SCAN. With a hole the bands' fillings are held, with few or no empty bands, so VASP's warnings of too few bands and of their order are expected. The energy is minimised until a step gains under 3 meV, or for at most 16 steps (twice, if those still gain over 30), in PBEsol from the ground state's orbitals, and then in each other functional from the last one's. That aims at the state which grows out of the ground state, though where the hole pulls an empty level down, electrons can drift into it. HSE06 took one point of that mesh, plus r²SCAN's change from there to the whole mesh. Charges are Bader's, from critic2, and count the hole's own. They're only a rough guide to a shift, since a hole makes its atom's basin swell, and the border between two atoms of one element moves easily. So a species' gain of Bader electrons overstates what the hole draws from the slab, most of all where its atom is bonded to the surface. A bond here is a distance within about 0.4 Å of the sum of two covalent radii.", "scale": "", "known_errors": "Our lab check was on bare and ended faces of Si, Ge, diamond and SiC, small organic molecules on Si and Ge, and bare III–V faces. r²SCAN missed 31 measured shifts between two lines of one element in one sample by 0.12 eV on average, or 25% of their mean size (HSE06 by 0.12 eV and PBEsol by 0.14 eV), and by 0.6 at most, and had the right sign in 24 of the 25 of 0.2 eV or more. It missed 6 distances between lines of unlike elements by 0.17 eV on average, or 0.06% (HSE06 by 0.16 eV and PBEsol by 0.24 eV), and by 0.3 at most. In a change of those from one species or surface to another it missed by 0.23 eV, or 25% of the changes' mean size. That met our own marks. It had no case like this one, with such a species on this sort of substrate, so these values' errors may be larger. A transition metal's own line in a compound is less sure: r²SCAN missed 6 measured shifts of Ti, Cr, Fe and Co between gases by 0.45 eV on average, or 18% (HSE06 by 0.30 eV). The scale of Mo and In is set in a metallic crystal, and carries over to other materials less well. On such scales r²SCAN's binding energies of gases were off from measurements by -0.1 to +0.1 eV for Sn, -1.2 to -0.3 eV for Ti, -1.1 to -0.3 eV for Cr, +0.3 to +0.4 eV for Fe and +0.2 to +0.9 eV for Co (at most 0.3%), and no other element was tested. A distance between such a line and another element's has that error too, and shifts between like compounds should be surer. On the molecules by which we chose the PAW files, r²SCAN's shifts differed on average from those of all-electron PySCF, whose whole core relaxes, by 0.17 eV for Mo (3%; 4 molecules; 0.04 eV in the final-state part alone), 0.09 eV for Cl (3%; 7 molecules; 0.03 eV in the final-state part alone), 0.03 eV for O (2%; 8 molecules; 0.05 eV in the final-state part alone), 0.04 eV for In (2%; 3 molecules; 0.08 eV in the final-state part alone) and 0.25 eV for P (7%; 6 molecules; 0.10 eV in the final-state part alone). In tests on a few insulators and semiconductors, a line moved by 0.03 eV on average and 0.16 at most with the holes twice as far apart, at the same coverage (21 holes, in PBEsol); by 0.03 eV on average and 0.10 at most with a thicker slab (9 holes, in PBEsol); by 0.01 eV on average and 0.08 at most with a finer k-mesh (15 holes, in PBEsol); by 0.03 eV on average and 0.13 at most with a cutoff of 600 eV and exact projectors (9 holes, in r²SCAN). Between our thin slabs of one compound, the distance of the substrate's own lines from each other varies by up to about 0.4 eV (0.7 in SrTiO₃). No shift of a surface species from a free molecule was checked against measurements, and such a one also has the error of the face's vacuum level. The lines are for this coverage, and include the field of the species in the other cells. In three PBEsol tests outside metals, a quarter of the coverage moved a line by 0.14 to 0.37 eV, or 14 to 27% of the species' change to the vacuum level. A line also depends on its structure: bonds 0.02 Å shorter moved one molecule's Hf 4f by 0.22 eV.", "substrate": {"about": "Its own lines are of a hole on one atom near the clean slab's middle, which is only 4 Å under its outermost atoms, moved by their initial-state shifts to the mean of that element's atoms there.", "binding_energy_eV": {"In 3d5/2": {"r²SCAN": 449.21, "HSE06": 449.18, "PBEsol": 449.12}, "P 2p3/2": {"r²SCAN": 133.32, "HSE06": 133.34, "PBEsol": 133.51}}, "electronic_permittivity_in_the_slab's_middle_in_r²SCAN": 10.3, "change_of_the_vacuum_level_from_the_clean_face's_in_r²SCAN_eV": 0.27}, "lines": [{"line": "Mo 3d5/2", "atom": "Mo1", "which_is": "Mo in ClMoO2, bonded to 2 O and Cl, and to P of the surface", "atoms_like_it_with_itself": 1, "bond_lengths_ang": {"O": [1.72, 1.72], "Cl": [2.24], "surface P": [2.35]}, "height_over_the_clean_face's_outermost_heavy_atom_ang": 1.2, "doubt": "Its energy was slow to settle, probably as electrons drifted into a level that the hole pulls down. So every functional's value may include some or all of that transfer, and a measured line may be split, or lie higher. The functionals differ by over 1 eV, which is far more than usual.", "binding_energy_eV": {"r²SCAN": 235.95, "HSE06": 236.67, "PBEsol": 235.5}, "shifts": [{"from": "free MoO2Cl2's Mo bonded to 2 O and 2 Cl", "eV": {"r²SCAN": -3.67, "HSE06": -3.6, "PBEsol": -3.64}, "initial-state_part_in_r²SCAN_eV": -0.32, "final-state_part_in_r²SCAN_eV": -3.35}], "in_r²SCAN": {"bader_charge_without_and_with_the_hole_e": [2.15, 1.72], "species'_gain_of_bader_electrons_with_the_hole": 0.95, "correction_for_the_hole's_images_already_included_eV": 1.95}}, {"line": "Cl 2p3/2", "atom": "Cl2", "which_is": "Cl, bonded to In of the surface", "atoms_like_it_with_itself": 1, "bond_lengths_ang": {"surface In": [2.38]}, "height_over_the_clean_face's_outermost_heavy_atom_ang": 1.7, "binding_energy_eV": {"r²SCAN": 202.63, "HSE06": 202.59, "PBEsol": 202.66}, "shifts": [{"from": "free MoO2Cl2's Cl bonded to Mo", "eV": {"r²SCAN": -3.91, "HSE06": -4.0, "PBEsol": -3.91}, "initial-state_part_in_r²SCAN_eV": -2.16, "final-state_part_in_r²SCAN_eV": -1.75}], "in_r²SCAN": {"bader_charge_without_and_with_the_hole_e": [-0.62, 0.06], "species'_gain_of_bader_electrons_with_the_hole": 0.24, "correction_for_the_hole's_images_already_included_eV": 2.25}}, {"line": "O 1s", "atom": "O3", "which_is": "O in ClMoO2, bonded to Mo, and to In of the surface", "atoms_like_it_with_itself": 2, "bond_lengths_ang": {"Mo": [1.72], "surface In": [2.39]}, "height_over_the_clean_face's_outermost_heavy_atom_ang": 0.9, "doubt": "Its energy was slow to settle, probably as electrons drifted into a level that the hole pulls down. So every functional's value may include some or all of that transfer, and a measured line may be split, or lie higher. ", "binding_energy_eV": {"r²SCAN": 535.98, "HSE06": 536.03, "PBEsol": 536.0}, "shifts": [{"from": "free MoO2Cl2's O bonded to Mo", "eV": {"r²SCAN": -2.42, "HSE06": -2.42, "PBEsol": -2.47}, "initial-state_part_in_r²SCAN_eV": 0.07, "final-state_part_in_r²SCAN_eV": -2.49}], "in_r²SCAN": {"bader_charge_without_and_with_the_hole_e": [-0.92, -0.64], "species'_gain_of_bader_electrons_with_the_hole": 0.58, "correction_for_the_hole's_images_already_included_eV": 2.08}}, {"line": "Cl 2p3/2", "atom": "Cl4", "which_is": "Cl in ClMoO2, bonded to Mo", "atoms_like_it_with_itself": 1, "bond_lengths_ang": {"Mo": [2.24]}, "height_over_the_clean_face's_outermost_heavy_atom_ang": 3.3, "doubt": "Its energy was slow to settle, probably as electrons drifted into a level that the hole pulls down. So every functional's value may include some or all of that transfer, and a measured line may be split, or lie higher. ", "binding_energy_eV": {"r²SCAN": 204.34, "HSE06": 204.43, "PBEsol": 204.27}, "shifts": [{"from": "free MoO2Cl2's Cl bonded to Mo", "eV": {"r²SCAN": -2.21, "HSE06": -2.16, "PBEsol": -2.3}, "initial-state_part_in_r²SCAN_eV": -0.09, "final-state_part_in_r²SCAN_eV": -2.12}], "in_r²SCAN": {"bader_charge_without_and_with_the_hole_e": [-0.45, 0.12], "species'_gain_of_bader_electrons_with_the_hole": 0.53, "correction_for_the_hole's_images_already_included_eV": 2.34}}, {"line": "In 3d5/2", "atom": "In5", "which_is": "surface In bonded to 3 P, and to O of the species", "atoms_like_it_with_itself": 2, "bond_lengths_ang": {"P": [2.51, 2.54, 2.54], "species O": [2.39]}, "height_over_the_clean_face's_outermost_heavy_atom_ang": -0.5, "binding_energy_eV": {"r²SCAN": 449.27, "HSE06": 449.25, "PBEsol": 449.16}, "shifts": [{"from": "the substrate's own line", "eV": {"r²SCAN": 0.06, "HSE06": 0.07, "PBEsol": 0.04}, "initial-state_part_in_r²SCAN_eV": -0.16, "final-state_part_in_r²SCAN_eV": 0.22}], "in_r²SCAN": {"bader_charge_without_and_with_the_hole_e": [0.98, 1.15], "correction_for_the_hole's_images_already_included_eV": 2.01}}, {"line": "P 2p3/2", "atom": "P6", "which_is": "surface P bonded to 3 In, and to Mo of the species", "atoms_like_it_with_itself": 1, "bond_lengths_ang": {"In": [2.61, 2.65, 2.73], "species Mo": [2.35]}, "height_over_the_clean_face's_outermost_heavy_atom_ang": -0.4, "binding_energy_eV": {"r²SCAN": 133.97, "HSE06": 134.07, "PBEsol": 134.07}, "shifts": [{"from": "the substrate's own line", "eV": {"r²SCAN": 0.64, "HSE06": 0.72, "PBEsol": 0.56}, "initial-state_part_in_r²SCAN_eV": 0.45, "final-state_part_in_r²SCAN_eV": 0.19}], "in_r²SCAN": {"bader_charge_without_and_with_the_hole_e": [-0.85, -0.89], "correction_for_the_hole's_images_already_included_eV": 2.06}}, {"line": "In 3d5/2", "atom": "In7", "which_is": "surface In bonded to 3 P, and to Cl of the species", "atoms_like_it_with_itself": 1, "bond_lengths_ang": {"P": [2.5, 2.54, 2.73], "species Cl": [2.38]}, "height_over_the_clean_face's_outermost_heavy_atom_ang": -0.3, "binding_energy_eV": {"r²SCAN": 449.38, "HSE06": 449.37, "PBEsol": 449.26}, "shifts": [{"from": "the substrate's own line", "eV": {"r²SCAN": 0.17, "HSE06": 0.19, "PBEsol": 0.15}, "initial-state_part_in_r²SCAN_eV": -0.11, "final-state_part_in_r²SCAN_eV": 0.28}], "in_r²SCAN": {"bader_charge_without_and_with_the_hole_e": [1.08, 1.27], "correction_for_the_hole's_images_already_included_eV": 2.06}}], "agreement_of_the_functionals": {"shifts_whose_sign_they_agree_on": 6, "shifts_whose_sign_they_disagree_on": 0, "other_shifts_within_0.1_eV_of_zero_in_one_or_more": 1, "their_mean_span": "0.08 eV, or 4% of the shifts' mean size"}, "clean_face's_top_atoms'_binding_energies_in_r²SCAN_eV": ["P bonded to 3 In, 0.0 Å deep: 133.15", "In bonded to 3 P, 0.7 Å deep: 449.51"], "structure": {"about": "In Å, with z along the outward normal. The atoms with lines are numbered, and the rest of the species and the slab's nearest atoms follow.", "cell_ang": [[12.486, 0.0, 0.0], [0.0, 11.772, 0.0], [0.0, 0.0, 23.0]], "atoms": ["Mo1 0.00 0.00 0.00", "Cl2 1.73 -4.43 0.48", "O3 -1.40 0.95 -0.32", "Cl4 0.00 -0.86 2.07", "In5 -1.99 2.82 -1.70", "P6 0.06 -1.76 -1.55", "In7 2.37 -3.22 -1.47", "O 1.39 0.96 -0.32", "In 2.07 2.83 -1.67", "P 4.24 -1.58 -1.16", "P 0.03 4.20 -1.15", "P 2.14 -4.77 -3.46", "P -2.06 1.12 -3.58", "P -4.09 4.13 -1.15", "In -2.25 -2.93 -1.87", "In 0.06 -0.23 -3.72", "P 2.17 1.13 -3.56"]}, "run_times": ["the ground state of a slab in VASP, in PBEsol and then r²SCAN, with its answer to a field (65 atoms): 691 s on 16 vCPUs (AMD EPYC).", "the ground state of a slab in VASP, in PBEsol and then r²SCAN and then HSE06 (65 atoms): 1,917 s on 16 vCPUs (AMD EPYC).", "a core hole of a slab in VASP, in PBEsol and then r²SCAN, 7 runs (65 atoms): 486 to 1,008 s each on 16 vCPUs (AMD EPYC, Intel Xeon).", "a core hole of a slab in VASP, in PBEsol and then r²SCAN and then HSE06, 7 runs (65 atoms): 1,132 to 1,842 s each on 16 vCPUs (AMD EPYC, Intel Xeon).", "a core hole of a slab in VASP, in r²SCAN (65 atoms): 961 s on 16 vCPUs (AMD EPYC).", "a core hole of a slab in VASP, in r²SCAN and then HSE06 (65 atoms): 1,166 s on 16 vCPUs (AMD EPYC)."]}